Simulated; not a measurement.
{"formula": "Cs4PbBr6", "space_group": "R-3c", "property": "an insulator's quasiparticle gap, as photoemission measures it", "method": {"name": "G₀W₀, starting from the crystal as relaxed in r²SCAN+rVV10", "program": "dft", "settings": {"start": "PBE"}, "as_run": ["G₀W₀ from PBE, by the DFT code, on the structure that r²SCAN+rVV10 relaxed in the DFT code, with the screening's full dependence on frequency and without spin–orbit coupling or phonons."], "by_quantity": ["band gap, least direct gap: G₀W₀ from PBE"], "in_general": "One step of many-body perturbation theory corrects a starting functional's band edges for screened exchange and correlation. Excitons, phonons and spin–orbit coupling, which usually lower absorption edges, are left out. Started from r²SCAN it averaged 0.1 eV above 24 simple solids' measured gaps, and started from HSE06 0.3, scattering by 0.2. From r²SCAN, shallow filled d levels left gaps too narrow, by 1.4 eV in CuCl and 0.5 in ZnO, probably partly because our basis is incomplete. The DFT code calculates the quasiparticle levels. Our own scripts extrapolate them in plane waves and k-points, interpolate the corrections onto the crystal's denser bands, and for heavy atoms may estimate spin–orbit coupling from its effect in r²SCAN.", "caveats": ["One step of GW depends on its start. From PBE it usually leaves gaps too narrow, most with shallow filled d levels, or where it more than doubles PBE's gap."]}, "notes": ["G₀W₀ from PBE, by the DFT code, on the structure that r²SCAN+rVV10 relaxed in the DFT code, with the screening's full dependence on frequency and without spin–orbit coupling or phonons."], "structure": {"cell": {"a": 13.597, "c": 17.244}, "sites": [["Cs", "6a", 0, 0, 0.25], ["Cs", "18e", 0.3769, 0, 0.25], ["Pb", "6b", 0, 0, 0], ["Br", "36f", 0.0297, 0.1948, 0.398]], "relaxed_in": "r²SCAN+rVV10", "starting_structure": "a measured one from the Crystallography Open Database"}, "values": {"band_gap_by_G₀W₀_from_PBE_in_eV": 5.96, "least_direct_gap_by_G₀W₀_from_PBE_in_eV": 5.97, "excess_of_the_least_direct_gap_over_the_band_gap_by_G₀W₀_from_PBE_in_eV": 0.01}, "notes_on_the_results": {"notes": ["Band gap by G₀W₀: 5.96 eV, indirect, from the zone-boundary point k = (0, 0, 1.5) to Γ. The least direct gap is 5.97 eV, at Γ. Other k-points, in another valley or along a flat band, lie so near an edge in energy that whether the gap is direct is too close to tell. Taken at face value, the valence band is 0.01 eV lower at Γ than at the zone-boundary point k = (0, 0, 1.5). In r²SCAN+rVV10 the valence-band top is at Γ, where G₀W₀'s band is too near its own top to tell which is higher. Here k is in the reciprocal axes of the conventional cell.", "In PBE, G₀W₀'s two edge states lie 3.86 eV apart. With bare exact exchange in place of PBE's exchange and correlation they would lie 10.3 eV apart, so screening takes back 4.3 eV. The quasiparticles' weights Z are 0.79 at the top and 0.82 at the bottom.", "Convergence: 8 k-points, with the screening and the empty bands cut off at 100 eV, give an unconverged 5.65 eV. Extrapolating the mesh, from 2 and 8 points, changes that by +0.01 eV. Extrapolating the basis, by runs with harder PAW files and cutoffs of up to 260 eV on a coarser mesh, and by a remainder that is fitted to higher cutoffs in small cells, changes it by +0.30 eV. The numerical error is about ±0.07 eV, mostly from the basis.", "Spin–orbit coupling narrows r²SCAN's gap by 0.77 eV."], "on_the_method": {"caveats": ["The numerical error is about ±0.07 eV, mostly from the basis."], "uncertainty_of_the_calculation": {"band gap": "0.07 eV"}}}, "run_times": {"this_calculation": ["G₀W₀@PBE quasiparticle energies with their ground state, 2 runs (22 atoms): 3.2 min (2 k-points, 2,182 bands, 100 eV screening cutoff) and 12 min (1 k-point, 2,408 bands, 105 eV screening cutoff) on 16 vCPUs.", "G₀W₀@PBE quasiparticle energies with their ground state, 3 runs (22 atoms): from 6.7 min (1 k-point, 4,589 bands, 165 eV screening cutoff) to 36 min (1 k-point, 8,921 bands, 260 eV screening cutoff) on 60 vCPUs (AMD EPYC), summing to 58 min.", "G₀W₀@PBE quasiparticle energies with their ground state (22 atoms, 1 k-point, 2,182 bands, 100 eV screening cutoff): 26 min on 4 vCPUs (Intel Xeon).", "r²SCAN single point (22 atoms, 3×3×3 k-mesh): 33 s on 4 vCPUs (Intel Xeon).", "r²SCAN single point (22 atoms, 54 k-points): 18 s on 16 vCPUs (Intel Xeon).", "r²SCAN single point with band energies, 2 runs (22 atoms, 3×3×3 k-mesh): 6 s (bands at 6 k-points) and 12 s (bands at 24 k-points) on 16 vCPUs (AMD EPYC).", "r²SCAN single point with band energies (22 atoms, 3×3×3 k-mesh, bands at 2 k-points): 21 s on 4 vCPUs (Intel Xeon).", "r²SCAN+SOC single point with band energies (22 atoms, 3×3×3 k-mesh, with a search for the band edges over many further k-points): 23 s on 16 vCPUs (AMD EPYC).", "Together these used 64 vCPU-hours."]}}